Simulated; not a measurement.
{"formula": "V4SbTe8", "space_group": "F-43m", "property": "orbital make-up of the electronic states", "method": {"name": "r²SCAN+rVV10, with Löwdin's projections of the states", "program": "our DFT code", "known_error": "In our tests on 61 crystals, our DFT code and VASP agreed within 0.05 eV on a centre and 1 point on a share nine times in ten, but another choice of orbitals often changes a share by 10 to 60% of itself, and typically moves a centre by 0.1 eV, or by 0.3 for an early metal's d and 0.7 for a metal's p."}, "notes": ["Our DFT code projects the states on free atoms' orbitals, made orthogonal by Löwdin's method, and our own script averages over energy, so counts and shares are approximate.", "A shell's centre is the mean energy of the middle 80% of its filled states, over all its element's atoms, and its marks are the means around their 10% and 90% points. Its count includes its share of the bonds, so a formally empty shell has one too.", "Energies are from the Fermi level, and states are counted down to −17 eV. A shell may have gaps between its marks, so its centre is a mean and needn't be a level. Weight in a distant band can pull a mark far out, and the centre too.", "Densities of states are of both spins, and are converged to about 5%, except beside narrow peaks and in dips. Those at the Fermi level are averaged over about 0.1 eV, so beside a steep edge they take in its tail.", "The rest of the states lies in shells that aren't named, such as most elements' outer s, or in no orbital, as between the atoms. Most metals' empty p shells aren't projected on, so their neighbours' counts and shares take in part of that weight.", "These states are calculated without spin–orbit coupling, which would split Sb 5p and Te 5p.", "The remaining notes are on the crystal's structure and ground state.", "r²SCAN+rVV10 can give a metal moments that are too large, or that the real one lacks, and can choose the wrong order."], "values": {"filled_shells": {"V 3d": {"electrons_per_atom": 3.8, "centre_eV": -1.53, "lower_mark_eV": -3.8, "upper_mark_eV": -0.3}, "Sb 5s": {"electrons_per_atom": 1.8, "centre_eV": -9.76, "lower_mark_eV": -12.9, "upper_mark_eV": -3.7}, "Sb 5p": {"electrons_per_atom": 3.0, "centre_eV": null, "lower_mark_eV": null, "upper_mark_eV": -0.9}, "Te 5s": {"electrons_per_atom": 1.8, "centre_eV": -11.26, "lower_mark_eV": -12.7, "upper_mark_eV": -7.9}, "Te 5p": {"electrons_per_atom": 4.4, "centre_eV": -2.88, "lower_mark_eV": -5.1, "upper_mark_eV": -1.2}}, "states_at_the_fermi_level_per_eV_per_atom": 0.73, "mean_states_per_eV_per_atom_in_ranges_from_the_fermi_level": {"−1.5 to 0 eV": 0.73, "−0.3 to 0 eV": 0.64, "0 to 0.3 eV": 0.39, "0 to 1.5 eV": 0.48}, "shares_at_the_fermi_level_percent": {"V 3d": 73, "Te 5p": 18, "Sb 5p": 4, "Te 5s": 2, "Sb 5s": 1, "the rest": 2}, "states_at_the_fermi_level_per_eV_per_atom_of_its_element": {"V 3d": 1.75, "Sb 5s": 0.12, "Sb 5p": 0.4, "Te 5s": 0.02, "Te 5p": 0.21}}, "structure": {"cell": {"a": 11.331}, "sites": [["V", "16e", 0.3917, 0.3917, 0.3917], ["Sb", "4a", 0, 0, 0], ["Te", "16e", 0.1443, 0.1443, 0.1443], ["Te", "16e", 0.6277, 0.6277, 0.6277]], "relaxed_in": "r²SCAN+rVV10", "starting_structure": "a calculated one from the Alexandria database"}, "ground_state": {"method": "r²SCAN+rVV10", "program": "our DFT code", "energy_above_hull_meV_per_atom": 83, "magnetic_order": "ferromagnetic"}, "notes_on_the_results": {"notes": ["Part of Sb 5p lies far down, among the s bands, which pull its lower mark down to −9.7 eV, and can pull its centre too, which comes out at −3.99 eV, so neither is given as a value.", "Within 1.5 eV of the Fermi level the density of states, per eV and atom and averaged over about 0.1 eV, is highest (1.24) at −0.95 eV. It stays above half of that from −1.13 to −0.53 eV. Within 1.5 eV of the Fermi level it is lowest (0.064) at +0.60 eV."]}, "run_times": {"this_property": ["Our DFT code, r²SCAN+rVV10 single point with density of states (13 atoms, 6×6×6 k-mesh, 10×10×10 k-mesh for the density of states, spin-polarised): 68 s on 16 vCPUs (AMD EPYC)."]}}